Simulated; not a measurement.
{"formula": "Si", "space_group": "P6_3/mmc", "property": "point defect", "of": {"defect": "B on Si's site"}, "method": {"name": "r²SCAN supercell at one k-point, searched from several starting structures in PBEsol, corrected for its size, and set against HSE06's band edges", "program": "VASP 6.6.1, with our DFT code for the band edges and the permittivity, and pydefect 0.10.1 for the correction", "known_error": "Twenty-four acceptors' levels were 0.26 eV from measured ones on average, and mostly too deep; formation energies were 0.5 eV off for Schottky and Frenkel pairs, nearly all in halides, and a like calculation of neutral oxygen vacancies was 0.8 eV off."}, "notes": ["Charges from +1 to −1 were calculated, in a supercell of 48 atoms whose images lie 9.9 Å apart. There, at one mean-value k-point, away from Γ, VASP relaxed six defect structures with PBEsol, and then, with r²SCAN, the best at each charge that the defect held. A relaxation stops, often at its first step in the second functional, once it is predicted to gain under 4 meV more in the first or 8 meV in the second, and that gain is counted. One that runs out of steps may have up to 50 meV left. The size correction (after Kumagai and Oba) uses a static permittivity of 11.4 to 12.3 by axis.", "Only the nearest neighbours are listed, so longer bonds may be left out."], "caution": "The crystal's structure or ground state is in some doubt; see the notes after the results.", "structure": {"cell": {"a": 3.833, "c": 6.341}, "sites": [["Si", "4f", "1/3", "2/3", 0.0631]], "relaxed_in": "r²SCAN", "starting_structure": "a calculated one from the Materials Project"}, "values": {"host_band_gap_eV": 0.97, "stable_charges": [0, -1], "transition_levels": [{"charges": "0/-1", "above_valence_band_eV": 0.04, "below_conduction_band_eV": 0.93, "kind": "shallow acceptor"}], "formation_energy_with_fermi_level_at_valence_band_top_eV": {"0": 1.08, "-1": 1.12}, "formation_energy_with_fermi_level_in_mid_gap_eV": 0.64, "growth_for_these_energies": {"favours_the_defect": "most", "chemical_potentials_from_elements_at_0_K_eV": {"B": -0.06, "Si": 0.0}, "in_equilibrium_with": ["the phases into which the crystal would decompose, in its place", "solid SiB₃ from the Materials Project"]}}, "measured": ["Measured on Si (Fd-3m): defect level above the valence band 0.045 eV (for B, acceptor, -/0).", "Measured on Si (Fd-3m): defect level above the valence band 44.5 meV (for B, acceptor, ionization energy).", "Measured on Si (Fd-3m): defect level above the valence band 0.044 eV (for B, acceptor, substitutional)."], "ground_state": {"method": "r²SCAN", "program": "our DFT code", "energy_above_hull_meV_per_atom": 13, "magnetic_order": "none"}, "notes_on_the_results": {"notes": ["Aligned by the mean electrostatic potential, HSE06's valence-band top lies 0.26 eV below r²SCAN's, and its conduction-band bottom 0.09 eV above r²SCAN's, whose gap is 0.62 eV with the supercell's settings. Unless it is said below, a deep level stays put while those edges move, so its depth changes by that edge's shift.", "The level (0/−1) is shallow: no deeper state of its hole was found by a search that began in PBEsol, and a hydrogen-like model with a calculated band mass of 0.39 free-electron masses binds it by roughly 0.039 eV.", "At a charge of −1, it has 4 Si at 2.07 to 2.10 Å, where Si had 4 Si at 2.36 Å.", "These energies put the crystal 13 meV per atom above its competing phases of other formulas, which is within the functional's error, so it is taken as level with them, which narrows the chemical potentials' range or fixes them.", "The remaining notes are on the crystal's structure and ground state.", "Another structure of this formula, a measured one (COD 4104917) in space group Fd-3m, lies 13 meV per atom below the crystal.", "At its size, the gap in r²SCAN is typically 20 to 40% too narrow, by our tests, and can be under half the real one."]}, "run_times": {"this_property": ["Our DFT code, r²SCAN single point (4 atoms, 144 k-points): 10 s on 4 vCPUs (Intel Xeon).", "Our DFT code, HSE06 single point with band energies (4 atoms, 245 k-points, bands at 2 k-points): 12 s on 16 vCPUs (AMD EPYC).", "Our DFT code, r²SCAN single point with band energies (4 atoms, 320 k-points, bands at 4 k-points): 13 s on 4 vCPUs (Intel Xeon).", "Our DFT code, r²SCAN DFPT Γ-point phonons, permittivity and Born charges with their ground state (4 atoms, 320 k-points, 1,568-point k-mesh for the density and further k-points of its own for the field's response): 2.9 min on 4 vCPUs (Intel Xeon).", "pydefect, finite-size charge corrections, 5 runs: 2 s each on 4 vCPUs (AMD EPYC), summing to 10 s.", "Its runs, timed or not, include those on the perfect crystal, and any on an element, but not those behind its hull of competing phases."]}}